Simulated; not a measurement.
{"title": "Diffusion of Zr through NbSi₂, by Nb vacancies", "series": ["Guests in NbSi₂, on the Nb site", "Zr in silicides, on a metal's site"], "method": "Plane-wave PAW DFT in our DFT code, in a neutral periodic cell of the ideal crystal, of fixed size, at 0 K, with no zero-point energy or spin–orbit coupling. The learned potential PET-OMat-S 1.0 proposed starting structures, and gives none of the values. r²SCAN relaxed them with quicker settings: a 2×2×2 k-mesh, a smearing of 0.2 eV, coarser grids, larger cores for a host's late metals, and plane waves that fade out around 390 eV. r²SCAN's energies are single points at those structures, on a 5×5×5 mesh (interpolated from a coarser one) with that cutoff at 390 eV and a search for lower electronic and magnetic states, and are extrapolated from a smearing of 0.1 eV to none. PBEsol, RPBE and optB86b-vdW gave single points on the coarse mesh, with spin only where r²SCAN has moments and with those structures stretched to each one's own lattice, and take r²SCAN's correction for the mesh.", "search": "The potential found 16 forms and tried 47 paths between them. r²SCAN then made 21 relaxations, screened the saddles that could matter by single points, and made 10 climbing-image elastic bands, from bent starts. No saddle's vibrations were calculated. The search allows one vacancy, within 5.9 Å of the guest, and at most one host atom on a wrong site, so it leaves out clusters of vacancies. This is diffusion through the perfect lattice, while in a real film grain boundaries are often much faster.", "definitions": "The migration barrier is the highest saddle of the lowest path found on which the guest can travel without end, over the defect's lowest form. The pair has to travel as a whole, so the vacancy must also get round the guest, or leave it and come back. A binding energy is positive where the two attract. The activation energies are the highest saddle over the lone guest on its site, with and without the cost of making the vacancy, and hold at low temperature while few guests are paired. But where a vacancy costs less than the binding energy, most guests on these sites are paired in equilibrium, so the one with equilibrium vacancies counts from the pair, and equals the migration barrier. Clusters aren't allowed for. A guest that prefers another sort of site has to pay that difference too. A removed host atom goes to a reservoir at either of two limits. Each is where the host meets that pure element (body-centred cubic Nb; diamond-cubic Si) or, if that comes first, where the other element's vacancies cost nothing. Each method has its own limits, which are named as in r²SCAN. These are outer bounds, which ignore antisites, the host's other compounds and any that the guest would form. A relaxation volume is by how much the defect would swell the crystal at a fixed shape (which the bulk modulus also assumes), and directions are on the conventional cell's three axes.", "known_errors": "Against measurements, the main method's activation energies with equilibrium vacancies, taken at a pure element's chemical potential or midway between the two and not at these records' narrower limits, were 51% off on average (2.25 eV, and at worst 101% too high, for Mo in MoSi₂) for 10 cases in TiC, ZrC, NbC, NiAl, MoSi₂, TiSi₂, CoSi₂ and TiN, and 9 were too high. That misses our mark for the values. The other functionals erred alike. The cell's size and the search's limits explain a part. The rest, which wasn't tested, is probably that real samples are off stoichiometry, and diffuse by clusters of defects or along boundaries. So diffusion in a real film may be many decades faster. The barrier wasn't checked apart from the other terms. In tests, a final mesh 1.6 times as dense moved 9 barriers by 0.01 eV on average (0.4% of their size, and 0.03 eV at most), and 21 vacancies' formation energies by 0.03 eV on average (1.4% of their size, and 0.13 eV at most). Cells of twice the size moved 14 barriers by 0.09 eV on average (3.0% of their size, and 0.39 eV at most), and 12 vacancies' formation energies by 0.07 eV on average (2.3% of their size, and 0.29 eV at most). VASP in our DFT code's place moved 7 barriers by 0.01 eV on average (0.3% of their size, and 0.02 eV at most), and 4 vacancies' formation energies by 0.01 eV on average (0.3% of their size, and 0.02 eV at most). The search can miss a lower path or form. Of 53 routes that a test searched again, twice as hard and with other potentials, 4 ended with a saddle or a resting form over 0.1 eV lower, and 2 with one that much higher, by up to 23% of the barrier. Binding energies are less sure in proportion. The denser mesh moved 7 of them by 0.03 eV on average (9% of their size, and 0.06 eV at most), and the larger cells moved 10 by 0.04 eV (10%, and 0.14 eV at most).", "doubts": ["Some of these results are doubtful; see the notes after them."], "host": {"name": "NbSi₂", "structure": "CrSi₂ type", "space_group": "P6_222 (180)", "r²SCAN lattice constants, Å": [4.795, 4.795, 6.582], "r²SCAN bulk modulus, GPa": 185, "supercell": "162 sites, at least 13.16 Å from their images", "formation energy, eV per atom": {"r²SCAN": -0.54, "PBEsol": -0.66, "RPBE": -0.53, "optB86b-vdW": -0.53}, "r²SCAN mean Bader charges, e": {"Nb": 0.9, "Si": -0.45}, "r²SCAN chemical potentials, in eV from the pure elements'": {"Nb-rich": {"Nb": 0.0, "Si": -0.8}, "Si-rich": {"Nb": -1.61, "Si": 0.0}}}, "values": {"migration barrier, eV": {"r²SCAN": 4.88, "PBEsol": 4.92, "RPBE": 4.65, "optB86b-vdW": 4.72}, "vacancy's formation energy, eV": {"against pure Nb": {"r²SCAN": 3.97, "PBEsol": 3.84, "RPBE": 3.58, "optB86b-vdW": 3.65}, "Nb-rich": {"r²SCAN": 3.97, "PBEsol": 3.84, "RPBE": 3.58, "optB86b-vdW": 3.65}, "Si-rich": {"r²SCAN": 2.36, "PBEsol": 1.87, "RPBE": 2.0, "optB86b-vdW": 2.05}}, "activation energy with equilibrium vacancies, eV": {"Nb-rich": {"r²SCAN": 8.71, "PBEsol": 8.64, "RPBE": 8.11, "optB86b-vdW": 8.24}, "Si-rich": {"r²SCAN": 7.1, "PBEsol": 6.66, "RPBE": 6.53, "optB86b-vdW": 6.65}}, "binding energy of the lowest pair, eV": {"r²SCAN": 0.14, "PBEsol": 0.12, "RPBE": 0.12, "optB86b-vdW": 0.12}, "activation energy at a fixed concentration of vacancies, eV": {"r²SCAN": 4.74, "PBEsol": 4.79, "RPBE": 4.53, "optB86b-vdW": 4.59}, "r²SCAN binding energy of a pair 5.0 Å apart, partly with the quicker settings, eV": -0.03, "the path's highest hop that moves the guest": {"in which": "the guest moves 3.29 Å", "its top over the lowest pair, eV": {"r²SCAN": 3.86, "PBEsol": 3.98, "RPBE": 3.76, "optB86b-vdW": 3.83}}, "directions": "That barrier is for travel along [0 0 1] or any equivalent. A vacancy that goes further than 5.9 Å from the guest wasn't tried, and might open more directions at that barrier.", "migration barrier in all three dimensions (an upper bound), eV": {"r²SCAN": 5.17, "PBEsol": 5.13, "RPBE": 4.87, "optB86b-vdW": 4.96}, "agreement": "r²SCAN, PBEsol, RPBE and optB86b-vdW put the migration barrier from 4.65 to 4.92 eV, a spread of 6% of r²SCAN's value."}, "rates": {"about": "Each is log₁₀ of a rate in s⁻¹, as ν exp(−E/kT) with that functional's energy. ν is 4.7 THz, the frequency in a sine-shaped well of the limiting hop's r²SCAN height, length and mass. That leaves out the entropy and the number of equivalent hops, which can add two or more decades, and an error of 0.1 eV is 0.75 decades at 400 °C.", "one pair's passages over the highest saddle": {"100 °C": {"r²SCAN": -53.2, "PBEsol": -53.7, "RPBE": -50.1, "optB86b-vdW": -51.0}, "400 °C": {"r²SCAN": -23.8, "PBEsol": -24.1, "RPBE": -22.1, "optB86b-vdW": -22.6}, "800 °C": {"r²SCAN": -10.2, "PBEsol": -10.4, "RPBE": -9.1, "optB86b-vdW": -9.5}}}, "the lowest form, in r²SCAN": {"form": "The guest is on a site of Nb, 0.05 Å from its centre. Empty site: Nb (4.6 Å from the guest).", "guest's nearest atoms' distances, Å": {"Si": [2.65, 2.66, 2.66, 2.68, 2.77, 2.78, 2.79, 2.85, 2.86, 2.9], "Nb": [3.23, 3.23, 3.24, 3.29]}, "guest's Bader charge, e": 1.36, "guest's Bader volume, Å³": 12.8, "guest's moment, μB": 0.0, "relaxation volume, Å³": 0.8, "atoms around the guest (x y z from it, Å)": "Si 1.28 -0.69 -2.22; Si -1.24 -0.69 2.25; Si 1.29 0.64 2.24; Si -1.33 0.68 -2.23; Si -2.41 -1.37 0.02; Si 2.46 1.29 0.02; Si 2.44 -1.34 0.01; Si 0.03 2.85 0.01; Si -2.48 1.42 -0.07; Si 0.03 -2.90 0.02; Nb -1.16 2.04 2.21; Nb 1.24 2.05 -2.17; Nb -1.17 -2.09 -2.18; Nb 1.22 -2.10 2.21"}, "the highest saddle, in r²SCAN": {"on a hop in which": "an atom of Nb moves 3.32 Å", "guest's nearest atoms' distances, Å": {"Si": [2.61, 2.65, 2.65, 2.65, 2.77, 2.79, 2.79, 2.79, 2.87, 2.89], "Nb": [3.24, 3.25, 3.25]}, "guest's Bader charge, e": 1.31, "guest's Bader volume, Å³": 12.9, "guest's moment, μB": 0.0, "relaxation volume, Å³": 10.0, "atoms around the guest (x y z from it, Å)": "Si 1.75 0.49 1.87; Si 1.26 -0.66 -2.23; Si -1.40 -0.74 2.12; Si -1.29 0.67 -2.22; Si -2.35 1.46 0.03; Si 2.44 -1.35 -0.02; Si -0.11 2.79 0.07; Si -2.44 -1.35 -0.02; Si -0.01 -2.87 0.00; Si 2.52 1.42 -0.14; Nb 1.17 -2.06 2.21; Nb 1.17 2.07 -2.21; Nb -1.20 -2.07 -2.20"}, "path": {"about": "Energies here are r²SCAN's with the quicker settings, over form A, which is the lowest with the final ones. These hops can be repeated without end, and each round advances the guest by 2.19 Å along [0 0 1] on average.", "forms": {"A": {"energy, eV": 0.0, "form": "The guest is on a site of Nb, 0.05 Å from its centre. Empty site: Nb (4.6 Å from the guest)."}, "B": {"energy, eV": 0.08, "form": "The guest is on a site of Nb, 0.03 Å from its centre. Empty site: Nb (4.8 Å from the guest)."}, "C": {"energy, eV": 0.17, "form": "The guest is on a site of Nb, 0.02 Å from its centre. Empty site: Nb (5.0 Å from the guest)."}, "D": {"energy, eV": 0.33, "form": "The guest is on a site of Nb, 0.03 Å from its centre. Empty site: Nb (3.3 Å from the guest)."}}, "hops": [{"from": "A", "to": "B", "in which": "an atom of Nb moves 3.31 Å", "top, eV": 4.78}, {"from": "B", "to": "A", "in which": "an atom of Nb moves 3.31 Å", "top, eV": 4.78}, {"from": "A", "to": "C", "in which": "an atom of Nb moves 3.32 Å", "top, eV": 4.89}, {"from": "C", "to": "D", "in which": "an atom of Nb moves 3.32 Å", "top, eV": 4.94}, {"from": "D", "to": "D", "in which": "the guest moves 3.29 Å", "top, eV": 3.94}, {"from": "D", "to": "C", "in which": "an atom of Nb moves 3.32 Å", "top, eV": 4.94}, {"from": "C", "to": "A", "in which": "an atom of Nb moves 3.32 Å", "top, eV": 4.89}]}, "notes_on_the_results": {"doubts": ["A host atom's hop limits the path, and atoms can take wrong sites well under its top. Cycles with two host atoms on wrong sites weren't tried, so the barrier is an upper bound."]}, "run_times": ["r²SCAN relaxation of the perfect supercell, in our DFT code (162 atoms): 75 s on 16 vCPUs (AMD EPYC).", "r²SCAN single points at the full cutoff, on the fine mesh with a search for lower electronic states, and on the coarse mesh, in our DFT code, 10 runs (161 to 162 atoms): 32 to 60 s each on one H100.", "single points in PBEsol, RPBE, optB86b-vdW, in our DFT code, 4 runs (161 to 162 atoms): 11 to 57 s each on one H100.", "relaxations of a reference crystal or molecule in each functional, in our DFT code, 8 runs (1 to 9 atoms): 5 to 38 s each on 8 vCPUs (AMD EPYC).", "a search for forms and paths with the learned potential PET-OMat-S 1.0, which only proposes structures (161 atoms): 721 s on 8 vCPUs (AMD EPYC).", "a stretch of the search for the lowest path, which is many r²SCAN relaxations and elastic bands, in our DFT code (161 atoms): 469 s on one H100.", "a search for single sites' forms with the learned potential PET-OMat-S 1.0, which only proposes structures, 2 runs (161 to 162 atoms): 38 to 411 s each on 4 vCPUs (AMD EPYC, Intel Xeon).", "r²SCAN relaxations of one site, in our DFT code, 2 runs (161 to 162 atoms): 134 to 396 s each on 8 vCPUs (AMD EPYC, AMD EPYC 9755)."]}